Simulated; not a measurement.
{"formula": "Pb2HgO2Cl2", "space_group": "C2/m", "property": "infrared spectrum", "method": {"name": "r²SCAN+rVV10, from the harmonic vibrations at Γ and the Born charges, with the response to a field in r²SCAN", "program": "dft", "known_error": "In our tests of r²SCAN on 200 measured infrared and Raman lines of 41 crystals, half of the frequencies were within 1.6% and nine in ten within 7%, soft ones worst, but no intensity was compared with a measurement."}, "notes": ["By symmetry, the optical modes are 6Ag + 3Bg, seen in Raman spectra alone; and 3Au + 6Bu, seen in infrared spectra alone.", "Only a few kinds of bond are examined in naming a mode's motion, so it may also stretch others.", "The lines are at their harmonic, transverse frequencies. Stability away from Γ wasn't calculated. Intensities are areas, averaged over directions and for a mole of the formula as it's written. A relative one has the largest as 100, and is null where symmetry forbids the line. Brackets give the direction of the field that is absorbed. Only the main shares of the kinetic energy are given.", "The values leave out spin–orbit coupling.", "The remaining notes are on the crystal's structure and ground state.", "The gap in r²SCAN+rVV10 is typically 20 to 30% too narrow, by our tests.", "With spin–orbit coupling a gap in r²SCAN+rVV10 is usually too narrow, so it needn't be nearer the real one than the gap without."], "caution": "Some of these results are doubtful; see the notes after them.", "structure": {"cell": {"a": 11.723, "b": 3.907, "c": 7.841, "beta": 123.06}, "sites": [["Pb", "4i", 0.18, 0, 0.753], ["Hg", "2a", 0, 0, 0], ["O", "4i", 0.1933, 0, 0.0653], ["Cl", "4i", 0.4314, 0, 0.662]], "relaxed_in": "r²SCAN+rVV10", "starting_structure": "a calculated one from the Materials Project"}, "values": {"infrared_active_lines": 9, "strongest_line_cm-1": 284, "its_intensity_km_per_mol": 737, "total_intensity_km_per_mol": 3112, "highest_polar_longitudinal_frequency_cm-1": 604, "lines": [{"frequency_cm-1": 49, "symmetry": "Bu (⊥ b)", "relative_intensity": 32, "raman_active": false, "kinetic_energy": "Cl 83%"}, {"frequency_cm-1": 55, "symmetry": "Bg", "relative_intensity": null, "raman_active": true, "kinetic_energy": "Pb 99%"}, {"frequency_cm-1": 56, "symmetry": "Au (∥ b)", "relative_intensity": 11, "raman_active": false, "kinetic_energy": "Hg 54%, Pb 39%"}, {"frequency_cm-1": 59, "symmetry": "Ag", "relative_intensity": null, "raman_active": true, "kinetic_energy": "Pb 99%"}, {"frequency_cm-1": 75, "symmetry": "Bu (⊥ b)", "relative_intensity": 10, "raman_active": false, "kinetic_energy": "Hg 48%, Pb 36%, Cl 16%"}, {"frequency_cm-1": 85, "symmetry": "Ag", "relative_intensity": null, "raman_active": true, "kinetic_energy": "Cl 91%"}, {"frequency_cm-1": 102, "symmetry": "Au (∥ b)", "relative_intensity": 42, "raman_active": false, "kinetic_energy": "Cl 80%, Hg 18%"}, {"frequency_cm-1": 115, "symmetry": "Ag", "relative_intensity": null, "raman_active": true, "kinetic_energy": "Pb 64%, Cl 36%"}, {"frequency_cm-1": 118, "symmetry": "Bu (⊥ b)", "relative_intensity": 41, "raman_active": false, "kinetic_energy": "Cl 79%, Hg 20%"}, {"frequency_cm-1": 122, "symmetry": "Bg", "relative_intensity": null, "raman_active": true, "kinetic_energy": "Cl 100%"}, {"frequency_cm-1": 128, "symmetry": "Bu (⊥ b)", "relative_intensity": 4, "raman_active": false, "kinetic_energy": "Hg 59%, Pb 35%", "motion": "shifts HgO₂ groups"}, {"frequency_cm-1": 142, "symmetry": "Ag", "relative_intensity": null, "raman_active": true, "kinetic_energy": "Cl 71%, Pb 28%"}, {"frequency_cm-1": 284, "symmetry": "Au (∥ b)", "relative_intensity": 100, "raman_active": false, "kinetic_energy": "O 94%", "motion": "bends HgO₂ groups"}, {"frequency_cm-1": 297, "symmetry": "Bg", "relative_intensity": null, "raman_active": true, "kinetic_energy": "O 99%", "motion": "turns HgO₂ groups"}, {"frequency_cm-1": 309, "symmetry": "Ag", "relative_intensity": null, "raman_active": true, "kinetic_energy": "O 99%", "motion": "turns HgO₂ groups"}, {"frequency_cm-1": 368, "symmetry": "Bu (⊥ b)", "relative_intensity": 83, "raman_active": false, "kinetic_energy": "O 94%", "motion": "bends HgO₂ groups"}, {"frequency_cm-1": 540, "symmetry": "Ag", "relative_intensity": null, "raman_active": true, "kinetic_energy": "O 99%", "motion": "stretches Hg–O symmetrically"}, {"frequency_cm-1": 560, "symmetry": "Bu (⊥ b)", "relative_intensity": 99, "raman_active": false, "kinetic_energy": "O 89%", "motion": "stretches Hg–O antisymmetrically"}]}, "ground_state": {"method": "r²SCAN+rVV10", "program": "dft", "energy_above_hull_meV_per_atom": 0, "magnetic_order": "none"}, "notes_on_the_results": {"notes": ["The second strongest line, at 560 cm⁻¹, is 99% as strong as the strongest, so a small error could make them change places.", "The Born charges, as means over directions and each element's atoms, are 3.23 for Pb, 2.14 for Hg, −2.42 for O and −1.88 for Cl. A line's dipole needn't follow from the mean Born charges, since their principal values run from 1.42 to 3.25 for Hg."]}, "run_times": {"this_property": ["r²SCAN+rVV10 finite-difference Γ-point phonons with their ground state (7 atoms, 108 k-points): 31 s on 16 vCPUs (AMD EPYC).", "r²SCAN DFPT permittivity and Born charges with their ground state (7 atoms, 108 k-points, further k-points of its own for the field's response): 12 s on 16 vCPUs (AMD EPYC).", "Together these used 11 vCPU-minutes."]}}